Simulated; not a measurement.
{"film": "amorphous In–Ga oxide (In:Ga = 1:2)", "defect": "an oxygen vacancy", "method": "Plane-wave PAW DFT in VASP 6.6.1, with the potentials In_d, Ga_d_GW, Zn, O and H, at 450 eV, in a periodic amorphous cell of about 72 metal atoms, made self-consistent at the one k-point (¼, ¼, ¼). Each run begins with a rough one in PBEsol, which in a charged cell gives a BRMIX warning, as it starts from neutral atoms. Every run is a single point at a structure that r²SCAN relaxed in our DFT code, in a cell that a learned potential had quenched. A defect's structure is a minimum from a search about one site. It needn't be the lowest there, nor its charge the stable one. The cell has one defect for about 100 O, and a uniform background cancels any charge. Its O are matched to the perfect film's by the least movement, which also names any vacant site, and a distance from the defect is from the nearest of that site and its H. r²SCAN and LAK are meta-GGAs, and HSE06 is a screened hybrid. A hyperfine coupling, as ESR or ENDOR sees it, is between the cell's one unpaired electron and a nucleus, with the atoms at rest, scalar relativity and no spin–orbit coupling. It has an isotropic (Fermi contact) part and a dipolar one, and its principal values include both. The core's polarisation is included for O, and left out for the metals. The nuclear g-factors are 5.586 for ¹H, −0.758 for ¹⁷O, 1.231 for ¹¹⁵In, 1.344 for ⁶⁹Ga and 0.350 for ⁶⁷Zn, from PySCF's table. An atom's spin is that within its own sphere, so the atoms' spins add up to less than one, and H's small sphere holds only about 37% of a neutral H atom's. The spread is the share of the atoms over which the spin lies, by the participation ratio of their spins' sizes. The pattern's standard deviation is that in field of all the ESR lines together, resolved splittings included, from the couplings of all the cell's In, Ga and H, taken as those isotopes, over all directions, at a g of 2 and in a much greater field. It isn't one line's width, and where one nucleus gives most of it, ESR may see separate lines. In, Ga and Zn count as bonded to O within 2.65, 2.35 and 2.5 Å, and to H within 2.45, 2.2 and 2.25, and H to O within 1.3.", "film's_making": "The film is modelled by 8 cubic, periodic and stoichiometric cells of 180 atoms, with no surface and no hydrogen of their own. A learned potential cooled each from a melt, at 10 K/ps from 1,900 to 700 K, at no pressure. r²SCAN relaxed the cells to zero pressure, though a cube keeps a shear stress of about 1 GPa, and aged them: it put a vacancy (neutral, and +2) or a proton at each O, or a hydride beside each metal atom, relaxed, undid that and relaxed again, and kept any form that was over 0.04 eV lower with no O–O or metal–metal bond. A wider search can still find lower ones. A sputtered or ALD film isn't made so, and its structure may differ.", "known_errors": "Such a form is almost never the stable one, and many sites have none. Of about 2,100, 99% lay over the mean of the two neighbouring charges in HSE06, and a neutral H atom by 1.7 to 3.2 eV. In eight small radicals in r²SCAN, each element's largest principal values were on average within 3% of those of PySCF with all electrons. In another, whose spin lies in a p orbital of O, r²SCAN's isotropic part there was 50% too large, and HSE06's 4%. At a Zn with spin in its d shell, the core's term that is left out can exceed the isotropic coupling. In six defects' cells in r²SCAN, four k-points moved the largest isotropic coupling by at most 3%, though in three the gap closed, so a larger cell, which wasn't tried, might not hold the electron so. LAK's and HSE06's values are at r²SCAN's structure, and would differ at their own. No second code has repeated a film.", "lab_check": "Against the largest principal values at ten nuclei, of interstitial Zn in ZnSe, H in CaF₂, muonium in MgO and the radicals ZnH, GaO and InO, HSE06's median miss was 5%, with eight within 30%, which passes our bars of 15% and three quarters. r²SCAN's was 5%, and LAK's 6%. But the only Ga and In among them, in GaO and InO, were 46 and 68% too small in HSE06, 30 and 44% in r²SCAN, and 10 and 12% in LAK. We found no measured coupling of a vacancy, or in a film.", "series": "Hyperfine couplings: oxygen vacancies in amorphous In–Ga oxide (In:Ga = 1:2)", "cell": {"name": "cell 5, site 87", "atoms_with_no_defect": "In24 Ga48 O108", "side_Å": 13.04, "film's_density_g/cm³": 5.82}, "charge": "+1", "metals_about_the_vacant_site_in_the_perfect_film": "In2Ga2", "atoms_within_4_Å_of_the_defect_or_described_below,_by_their_numbers_in_this_cell,_xyz_in_Å": "the vacant site: 0.00 0.00 0.00; Ga 69: -1.29 0.95 0.76; In 12: -0.45 -1.34 -1.54; In 13: 1.54 -1.02 1.24; O 93: 1.45 -1.76 -0.68; O 97: 0.34 0.42 -2.35; Ga 34: 1.84 1.03 -1.31; O 101: 2.51 0.69 0.36; O 132: -0.28 1.84 2.01; O 178: -2.95 0.08 0.68; O 177: -2.13 2.34 -0.12; O 153: 0.20 -2.64 1.96; O 164: -2.42 -1.92 -1.25; O 112: 1.00 -0.32 3.20; O 144: 1.38 2.78 -1.61; O 79: -1.83 -0.30 3.18; Ga 28: -0.36 0.89 3.65; Ga 60: -3.40 -1.65 0.28; O 175: 0.20 -2.86 -2.72; O 176: 2.97 0.32 -2.59; Ga 55: -3.70 1.40 -0.50; Ga 36: 1.48 0.50 -3.87", "electrons": "one more than O²⁻, OH⁻, H⁻ and H₂ need", "spin's_spread": {"r²SCAN": 0.043, "LAK": 0.044, "HSE06": 0.039}, "atom_with_the_most_spin_in_its_sphere": {"r²SCAN": "Ga 69", "LAK": "Ga 69", "HSE06": "Ga 69"}, "nuclei,_which_are_any_H_and_the_atoms_with_the_most_spin_or_contact_density": [{"nucleus": "⁶⁹Ga of atom 69", "neighbours": "O at 1.84, 1.85 and 1.87 Å; nearest metal Ga at 2.75 Å", "from_the_defect_Å": 1.77, "in_the_perfect_film": "O at 1.83, 1.85, 1.85 and 1.87 Å; nearest metal Ga at 2.74 Å", "moved_from_there_Å": 0.11, "spin_in_s,_p_and_d": {"r²SCAN": "0.078 0.093 0.013", "LAK": "0.079 0.091 0.012", "HSE06": "0.079 0.095 0.015"}, "isotropic_coupling_MHz": {"r²SCAN": 1495, "LAK": 1526, "HSE06": 1497}, "principal_values_MHz": {"r²SCAN": [1430, 1436, 1618], "LAK": [1458, 1463, 1658], "HSE06": [1431, 1437, 1624]}}, {"nucleus": "¹⁷O of atom 178", "neighbours_(and_how_many_O_each_metal_has)": "Ga at 1.83 Å (4 O), Ga at 1.87 Å (3 O), Ga at 1.92 Å (4 O)", "from_the_defect_Å": 3.03, "in_the_perfect_film": "Ga at 1.83 Å (4 O), Ga at 1.87 Å (4 O), Ga at 1.91 Å (4 O)", "moved_from_there_Å": 0.03, "spin_in_s,_p_and_d": {"r²SCAN": "0.004 0.073 0.000", "LAK": "0.005 0.076 0.000", "HSE06": "0.005 0.070 0.000"}, "isotropic_coupling_MHz": {"r²SCAN": -38.2, "LAK": -41.6, "HSE06": -37.0}, "principal_values_MHz": {"r²SCAN": [-23.1, -23.3, -68.1], "LAK": [-26.9, -27.2, -70.6], "HSE06": [-22.2, -22.6, -66.1]}}, {"nucleus": "¹⁷O of atom 132", "neighbours_(and_how_many_O_each_metal_has)": "Ga at 1.84 Å (3 O), Ga at 1.89 Å (5 O), Ga at 1.90 Å (4 O)", "from_the_defect_Å": 2.74, "in_the_perfect_film": "Ga at 1.83 Å (4 O), Ga at 1.87 Å (5 O), Ga at 1.88 Å (4 O)", "moved_from_there_Å": 0.1, "spin_in_s,_p_and_d": {"r²SCAN": "0.006 0.053 0.000", "LAK": "0.007 0.057 0.000", "HSE06": "0.007 0.051 0.000"}, "isotropic_coupling_MHz": {"r²SCAN": -58.3, "LAK": -60.2, "HSE06": -56.7}, "principal_values_MHz": {"r²SCAN": [-47.1, -47.5, -80.3], "LAK": [-49.1, -49.4, -82.2], "HSE06": [-45.8, -46.2, -78.1]}}, {"nucleus": "¹¹⁵In of atom 12", "neighbours": "O at 2.03, 2.07, 2.09 and 2.13 Å; nearest metal Ga at 3.00 Å", "from_the_defect_Å": 2.09, "in_the_perfect_film": "O at 2.01, 2.08, 2.09, 2.12 and 2.56 Å; nearest metal Ga at 3.06 Å", "moved_from_there_Å": 0.1, "spin_in_s,_p_and_d": {"r²SCAN": "0.010 0.010 0.009", "LAK": "0.008 0.009 0.009", "HSE06": "0.011 0.011 0.009"}, "isotropic_coupling_MHz": {"r²SCAN": 297, "LAK": 219, "HSE06": 307}, "principal_values_MHz": {"r²SCAN": [274, 282, 335], "LAK": [196, 203, 259], "HSE06": [282, 289, 348]}}, {"nucleus": "¹¹⁵In of atom 13", "neighbours": "O at 2.06, 2.11, 2.14, 2.16 and 2.22 Å; nearest metal In at 2.95 Å", "from_the_defect_Å": 2.22, "in_the_perfect_film": "O at 2.14, 2.14, 2.16, 2.19, 2.20 and 2.23 Å; nearest metal In at 2.97 Å", "moved_from_there_Å": 0.1, "spin_in_s,_p_and_d": {"r²SCAN": "0.003 0.004 0.006", "LAK": "0.002 0.003 0.006", "HSE06": "0.004 0.005 0.005"}, "isotropic_coupling_MHz": {"r²SCAN": 101, "LAK": 48, "HSE06": 112}, "principal_values_MHz": {"r²SCAN": [91, 92, 120], "LAK": [38, 39, 68], "HSE06": [101, 102, 133]}}, {"nucleus": "⁶⁹Ga of atom 36", "neighbours": "O at 1.77, 1.87, 1.90 and 1.97 Å; nearest metal Ga at 2.65 Å", "from_the_defect_Å": 4.18, "in_the_perfect_film": "O at 1.77, 1.86, 1.88 and 1.89 Å; nearest metal Ga at 2.71 Å", "moved_from_there_Å": 0.13, "spin_in_s,_p_and_d": {"r²SCAN": "0.003 0.003 0.001", "LAK": "0.003 0.003 0.001", "HSE06": "0.002 0.003 0.001"}, "isotropic_coupling_MHz": {"r²SCAN": 49.4, "LAK": 46.8, "HSE06": 45.0}, "principal_values_MHz": {"r²SCAN": [47.2, 47.3, 53.9], "LAK": [44.3, 44.4, 51.7], "HSE06": [42.8, 42.9, 49.2]}}], "ESR_pattern's_standard_deviation_mT": {"whole": {"r²SCAN": 68.1, "LAK": 65.4, "HSE06": 68.8}, "without_the_nucleus_that_adds_most": {"r²SCAN": 32.5, "LAK": 23.4, "HSE06": 33.8}}, "run_times": ["r²SCAN single point with spin, and hyperfine couplings, in VASP (179 atoms): 2,422 s on 16 vCPUs (AMD EPYC).", "LAK single point with spin, and hyperfine couplings, in VASP (179 atoms): 2,772 s on 16 vCPUs (Intel Xeon).", "HSE06 single point with spin, and hyperfine couplings, in VASP (179 atoms): 3,028 s on 32 vCPUs (Intel Xeon)."]}